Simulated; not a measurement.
{"formula": "Ti2Pt3Al", "space_group": "Cmmm", "property": "Bader charges", "method": {"name": "r²SCAN, with Bader's analysis of the density", "program": "our DFT code", "known_error": "In our tests on over 100 crystals, our DFT code's and VASP's mean charges of an element differed by 0.01 e in the median, and by about 0.3 e at most, in perchlorates, where our DFT code's match a calculation with all the electrons."}, "notes": ["Sites are numbered by element in the order of the structure's list, and are given only where an element's atoms differ by 0.05 e or more.", "A Bader charge is not an oxidation state: in a salt it's usually smaller, and in an alloy it also counts how the atoms share the space.", "Our own script averages the atoms' charges, and gives any maximum of the density on a bond between two like atoms of a non-metal or metalloid to those atoms.", "Electrons between the atoms, as in an electride, count as an atom's unless the density has a maximum there.", "The values leave out spin–orbit coupling.", "The remaining notes are on the crystal's structure and ground state.", "r²SCAN can give a metal moments that are too large, or that the real one lacks, and can choose the wrong order."], "caution": "The crystal's structure or ground state is in some doubt; see the notes after the results.", "values": {"mean_charges_e": {"Ti": 1.44, "Pt": -1.63, "Al": 2.01}, "charges_of_unlike_sites_e": {"Ti1": 1.41, "Ti2": 1.57, "Ti3": 1.39, "Pt1": -1.54, "Pt2": -1.68}, "mean_basin_volumes_Å3": {"Ti": 9.8, "Pt": 21.9, "Al": 5.5}}, "structure": {"cell": {"a": 4.032, "b": 12.127, "c": 7.415}, "sites": [["Ti", "2a", 0, 0, 0], ["Ti", "2d", 0, 0, 0.5], ["Ti", "4i", 0, 0.334, 0], ["Pt", "4l", 0, 0.5, 0.2584], ["Pt", "8n", 0, 0.166, 0.2643], ["Al", "4j", 0, 0.332, 0.5]], "relaxed_in": "r²SCAN", "starting_structure": "a calculated one from the Alexandria database"}, "ground_state": {"method": "r²SCAN", "program": "our DFT code", "energy_above_hull_meV_per_atom": 41, "magnetic_order": "ferromagnetic", "kind_of_order_is_decided_in_this_method": false}, "notes_on_the_results": {"notes": ["The remaining notes are on the crystal's structure and ground state.", "The magnetic order is undecided, since the lowest states are too close to rank with confidence."]}, "run_times": {"this_property": ["Our DFT code, r²SCAN single point with Bader charges (12 atoms, 576 k-points, spin-polarised): 40 s on 16 vCPUs (AMD EPYC)."]}}